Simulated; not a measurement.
{"formula": "In4(P2S6)3", "space_group": "P2_1/c", "property": "the gap and the moments in a hybrid functional", "method": {"name": "a hybrid functional, starting from the crystal as relaxed in r²SCAN+rVV10", "program": "dft", "settings": {"hybrid": "r2SCAN0"}, "run_in": "r²SCAN0", "as_run": ["The DFT code calculated the crystal as relaxed in r²SCAN+rVV10, with no atom moved, in r²SCAN0, which has 25% exact exchange at every range, with the rest of exchange and correlation from r²SCAN."], "in_general": "Bands and any moments are made self-consistent in the hybrid from the ground state's magnetic order, with atoms held and without spin–orbit coupling. The less a crystal screens, the more exact exchange it needs. In our tests against 125 nonmagnetic solids' measured gaps, HSE06 was mostly nearer where PBE0 gave under 5 eV, which averaged 0.5 too wide. PBE0 was nearer above. Beyond 6.5 eV both fell short. The DFT code gives the levels and the moments, and our own scripts find the band edges among them."}, "notes": ["The DFT code calculated the crystal as relaxed in r²SCAN+rVV10, with no atom moved, in r²SCAN0, which has 25% exact exchange at every range, with the rest of exchange and correlation from r²SCAN."], "values": {"band_gap_by_r²SCAN0_in_eV": 3.49}, "structure": {"cell": {"a": 6.854, "b": 10.537, "c": 18.248, "beta": 107.34}, "sites": [["In", "4e", 0.0004, 0.1497, 0.3242], ["In", "4e", 0.002, 0.179, 0.0107], ["P", "4e", 0.1691, 0.0085, 0.8533], ["P", "4e", 0.1711, 0.5129, 0.6861], ["P", "4e", 0.1704, 0.0035, 0.516], ["S", "4e", 0.2463, 0.5057, 0.584], ["S", "4e", 0.2469, 0.5107, 0.9184], ["S", "4e", 0.2465, 0.1739, 0.9158], ["S", "4e", 0.2538, 0.0183, 0.7571], ["S", "4e", 0.2517, 0.6579, 0.0818], ["S", "4e", 0.2587, 0.6523, 0.4136], ["S", "4e", 0.2581, 0.6734, 0.7459], ["S", "4e", 0.2601, 0.1487, 0.2448], ["S", "4e", 0.2606, 0.1554, 0.5851]], "relaxed_in": "r²SCAN+rVV10", "starting_structure": "a measured one from the Crystallography Open Database"}, "notes_on_the_results": {"notes": ["Band gap (r²SCAN0): 3.49 eV, indirect, from the zone-boundary point k = (0.5, 0, 0) to Γ. The least direct gap is 3.58 eV, at Γ. r²SCAN+rVV10's own gap is 1.93 eV, and its least direct gap is 2.00 eV. Here k is in the reciprocal axes of the conventional cell."]}, "run_times": {"this_calculation": ["r²SCAN0 single point with band energies (56 atoms, 4 k-points, bands at 7 k-points): 7.3 min on 32 vCPUs (Intel Xeon)."]}}